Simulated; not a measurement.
{"formula": "LaYRu4", "space_group": "R3m", "property": "magnetic ordering temperature, exchange couplings and magnons", "method": {"name": "r²SCAN linear response, with a classical Monte Carlo", "program": "The DFT code and UppASD 6.0.2"}, "notes": ["The spins are turned slightly, with all the electrons free to relax, and the energy is mapped on E = −Σ J e·e over pairs of unit vectors, so a positive J favours parallel spins.", "The model leaves out anisotropy, which can hold a collinear order against a small gain.", "The Curie–Weiss temperature is much rougher than an ordering temperature, and can have the wrong sign where couplings compete.", "A coupling's neighbours are the number of such pairs that an atom of its first site has, on average.", "An element's sites are numbered as they come in the structure."], "caution": "Some of these results are doubtful; see the notes after them.", "values": {"neel_temperature_K": null, "mean_field_temperature_K": null, "curie_weiss_temperature_K": 71, "model_keeps_the_order": false, "magnon_bandwidth_meV": null, "mean_spins_with_what_they_induce_μB": {"Ru2": 0.33}, "chief_couplings": [{"pair": "Ru2–Ru2", "distance_Å": 2.61, "neighbours": 2, "spins": "parallel", "J_meV": 2.98}, {"pair": "Ru2–Ru2", "distance_Å": 2.79, "neighbours": 2, "spins": "parallel", "J_meV": 2.36}, {"pair": "Ru2–Ru2", "distance_Å": 4.64, "neighbours": 4, "spins": "opposed", "J_meV": 0.1}, {"pair": "Ru2–Ru2", "distance_Å": 4.68, "neighbours": 4, "spins": "parallel", "J_meV": -0.52}, {"pair": "Ru2–Ru2", "distance_Å": 5.37, "neighbours": 2, "spins": "opposed", "J_meV": 1.45}, {"pair": "Ru2–Ru2", "distance_Å": 5.37, "neighbours": 4, "spins": "opposed", "J_meV": -0.3}, {"pair": "Ru2–Ru2", "distance_Å": 5.4, "neighbours": 4, "spins": "parallel", "J_meV": 0.59}, {"pair": "Ru2–Ru2", "distance_Å": 5.4, "neighbours": 2, "spins": "parallel", "J_meV": -0.21}, {"pair": "Ru2–Ru2", "distance_Å": 8.01, "neighbours": 2, "spins": "parallel", "J_meV": 0.22}]}, "structure": {"cell": {"a": 5.398, "c": 13.108}, "sites": [["La", "3a", 0, 0, 0], ["Y", "3a", 0, 0, 0.2511], ["Ru", "3a", 0, 0, 0.638], ["Ru", "9b", 0.1611, 0.8389, 0.4612]], "relaxed_in": "r²SCAN", "starting_structure": "a calculated one from the Alexandria database"}, "ground_state": {"method": "r²SCAN", "program": "dft", "energy_above_hull_meV_per_atom": 77, "magnetic_order": "antiferromagnetic", "kind_of_order_is_decided_in_this_method": false}, "notes_on_the_results": {"notes": ["No d or f shell in it has a moment of over 0.25 μB, so the model takes the atoms with the largest moments for its spins. Such moments needn't act as rigid spins, so its temperatures may be far off.", "In this calculation it is a metal.", "All of one atom's couplings add up to: Ru2 +11.0 meV. In such a sum each counts as positive where it favours this order. The model fades them out between 12 and 24 Å, and each sum is of the faded ones, though the chief couplings are given whole. In the model, parallel spins lie 3.7 meV per spin below this order, with the structure held.", "Cooled in UppASD, the model ends in another collinear order, 3.7 meV per spin below this order. That gain is 40.2% of the cooled state's energy. In that state the Ru2–Ru2 pairs at 5.37 Å that are opposed in this order have a mean cosine of +1.00, and the Ru2–Ru2 pairs at 9.33 Å that are opposed in this order have a mean cosine of +1.00.", "In a classical Monte Carlo (UppASD) the cooled state orders at 60 K, against 71 K in mean field. Since that state isn't the collinear order that was calculated, neither of its temperatures is given as a value. Couplings from small turns may not hold so far from the calculated order, so they suggest only that turning some spins would lower it. Moments this small change their size as they turn, which the model leaves out, so the temperatures may be wrong by a factor of two or more.", "The response is on a k-mesh of 500 points, with a smearing of 0.1 eV.", "A metal's distant couplings converge slowly. In our test on 142 metals of up to 16 atoms, by the force theorem, a k-mesh 1.5 times as fine, with the couplings faded out by 36 Å, changed the mean-field temperature by a median 1%. It changed those stiffnesses and magnon speeds that we would give as values by a median 3%, and one in ten by over 14%, and it reversed the order's stability against small turns in 9 of the metals.", "The remaining notes are on the crystal's structure and ground state.", "The crystal's relaxation began in space group F-43m with 6 atoms in the primitive cell, and didn't keep that symmetry.", "The magnetic order is undecided, since the lowest states are too close to rank with confidence. DFT often gives a metal weak moments that the real one lacks, so this one's may not be real."]}, "run_times": {"this_property": ["r²SCAN single point (12 atoms, 64 k-points, spin-polarised, light settings): 7 s on 4 vCPUs (AMD EPYC).", "r²SCAN single point with exchange couplings (12 atoms, 500 k-points, spin-polarised): 34 min on 16 vCPUs (Intel Xeon).", "UppASD, classical Heisenberg Monte Carlo temperature scan with the model's ground state (6 spins and 4,734 couplings per cell, supercells of some thousands of spins): 6.7 min on 4 vCPUs (Intel Xeon).", "Together these used 9.4 vCPU-hours."]}}